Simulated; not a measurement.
{"formula": "V2Se3S", "space_group": "Pm", "property": "Bader charges", "method": {"name": "r²SCAN+rVV10, with Bader's analysis of the density", "program": "our DFT code", "known_error": "In our tests on over 100 crystals, our DFT code's and VASP's mean charges of an element differed by 0.01 e in the median, and by about 0.3 e at most, in perchlorates, where our DFT code's match a calculation with all the electrons."}, "notes": ["A Bader charge is not an oxidation state: in a salt it's usually smaller, and in an alloy it also counts how the atoms share the space.", "Our own script averages the atoms' charges, and gives any maximum of the density on a bond between two like atoms of a non-metal or metalloid to those atoms.", "Electrons between the atoms, as in an electride, count as an atom's unless the density has a maximum there.", "The remaining notes are on the crystal's structure and ground state.", "Without a U, r²SCAN+rVV10 can turn an insulating sulfide or selenide with moments into a metal, as r²SCAN did GaV₄S₈ in our tests, though most such metals had no gap in HSE06 either.", "r²SCAN+rVV10 can give a metal moments that are too large, or that the real one lacks, and can choose the wrong order."], "structure": {"cell": {"a": 5.996, "b": 3.328, "c": 5.91, "beta": 89.81}, "sites": [["V", "1a", 0, 0, 0], ["V", "1b", 0.44, 0.5, -0.0026], ["Se", "1a", 0.3033, 0, 0.7215], ["Se", "1a", 0.6418, 0, 0.2361], ["Se", "1b", 0.7985, 0.5, 0.7559], ["S", "1b", 0.1382, 0.5, 0.2417]], "relaxed_in": "r²SCAN+rVV10", "starting_structure": "a calculated one from the Open Quantum Materials Database"}, "values": {"mean_charges_e": {"V": 1.44, "Se": -0.67, "S": -0.88}, "mean_basin_volumes_Å3": {"V": 9.4, "Se": 25.4, "S": 22.9}}, "ground_state": {"method": "r²SCAN+rVV10", "program": "our DFT code", "energy_above_hull_meV_per_atom": 23, "magnetic_order": "ferromagnetic"}, "run_times": {"this_property": ["Our DFT code, r²SCAN+rVV10 single point with Bader charges (6 atoms, 720 k-points, spin-polarised): 52 s on 16 vCPUs (AMD EPYC)."]}}